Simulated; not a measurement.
{"formula": "Ti3Fe4Ge2Si2", "space_group": "Immm", "property": "band gap", "method": {"name": "HSE06, without phonons or spin–orbit coupling", "program": "dft", "known_error": "In our tests HSE06 closed several narrow gaps, of up to 0.3 eV, and an optical one of 0.75 eV. A zero can also be false where the real crystal has a lower symmetry."}, "notes": ["The remaining notes are on the crystal's structure and ground state.", "r²SCAN puts the magnetic metals Cr, Fe and Co too low in energy beside many of their compounds, so one that has been made can seem unstable, most of all where that element is among its competing phases.", "r²SCAN can give a metal moments that are too large, or that the real one lacks, and can choose the wrong order."], "caution": "The crystal's structure or ground state is in some doubt; see the notes after the results.", "structure": {"cell": {"a": 3.621, "b": 6.67, "c": 12.531}, "sites": [["Ti", "2a", 0, 0, 0], ["Ti", "4j", 0.5, 0, 0.3749], ["Fe", "8l", 0, 0.3007, 0.32], ["Ge", "4h", 0, 0.1967, 0.5], ["Si", "4i", 0, 0, 0.2197]], "relaxed_in": "r²SCAN", "starting_structure": "a guess, made by putting other elements into a known structure and scaling its cell"}, "values": {"band_gap_eV": 0.0}, "ground_state": {"method": "r²SCAN", "program": "dft", "energy_above_hull_meV_per_atom": 67, "band_gap_eV": 0.0, "magnetic_order": "ferromagnetic", "kind_of_order_is_decided_in_this_method": false}, "notes_on_the_results": {"notes": ["Neither spin has a gap at the Fermi level in HSE06.", "The remaining notes are on the crystal's structure and ground state.", "The magnetic order is undecided, since the lowest states are too close to rank with confidence."]}, "run_times": {"this_property": ["HSE06 single point with band energies (11 atoms, 135 k-points, bands at 15 k-points, spin-polarised): 78 s on 16 vCPUs (AMD EPYC).", "HSE06 single point (11 atoms, 135 k-points, spin-polarised): 80 s on 16 vCPUs (AMD EPYC).", "Together these used 42 vCPU-minutes."]}}